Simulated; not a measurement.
{"formula": "K2AgRhBr6", "space_group": "P-3m1", "property": "Bader charges", "method": {"name": "r²SCAN+rVV10, with Bader's analysis of the density", "program": "our DFT code", "known_error": "In our tests on over 100 crystals, our DFT code's and VASP's mean charges of an element differed by 0.01 e in the median, and by about 0.3 e at most, in perchlorates, where our DFT code's match a calculation with all the electrons."}, "notes": ["A Bader charge is not an oxidation state: in a salt it's usually smaller, and in an alloy it also counts how the atoms share the space.", "Our own script averages the atoms' charges, and gives any maximum of the density on a bond between two like atoms of a non-metal or metalloid to those atoms.", "The remaining notes are on the crystal's structure and ground state.", "r²SCAN+rVV10 puts Cu's and Ag's filled d levels too high, so such a compound's gap is typically 1 to 2 eV too narrow, and can close."], "structure": {"cell": {"a": 7.201, "c": 6.762}, "sites": [["K", "2d", "1/3", "2/3", 0.314], ["Ag", "1a", 0, 0, 0], ["Rh", "1b", 0, 0, 0.5], ["Br", "6i", 0.1645, 0.8355, 0.713]], "relaxed_in": "r²SCAN+rVV10", "starting_structure": "a calculated one, made by putting other elements into a structure from the Materials Project or the Crystallography Open Database and relaxing it with the learned potential PET-OMat"}, "values": {"mean_charges_e": {"K": 0.88, "Ag": 0.52, "Rh": 0.72, "Br": -0.5}, "mean_basin_volumes_Å3": {"K": 22.9, "Ag": 20.1, "Rh": 14.4, "Br": 35.1}}, "ground_state": {"method": "r²SCAN+rVV10", "program": "our DFT code", "energy_above_hull_meV_per_atom": 33, "magnetic_order": "none"}, "notes_on_the_results": {"notes": ["The basins leave out 4% of the cell, where the density is under 0.001 electrons per bohr³."]}, "run_times": {"this_property": ["Our DFT code, r²SCAN+rVV10 single point with Bader charges (10 atoms, 150 k-points): 40 s on 4 vCPUs (Intel Xeon)."]}}